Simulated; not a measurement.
{"formula": "Zn2AuGaTe4", "space_group": "I-42m", "property": "electronic permittivity and Born charges", "method": {"name": "HSE06 perturbation theory, with the ions held, on the structure from r²SCAN+rVV10", "program": "dft", "known_error": "In our tests of HSE06 on 19 crystals without moments, the electronic permittivity was typically 2% from the measured one, and at worst 35% too low."}, "notes": ["The indices and the reflectance, at normal incidence, hold well below the gap and above the vibrations, and the polarisability is by Clausius and Mossotti's relation. A single permittivity is a mean over directions, and the single index and the reflectance follow from the mean electronic permittivity. The principal indices are listed lowest first, and the birefringence is their spread.", "Tensors have x along a and y in the plane of a and b, and a Born tensor is that of the atom at its site's listed position, with a row for each direction of the field.", "The structure's stability wasn't tested in HSE06.", "The values leave out spin–orbit coupling.", "The remaining notes are on the crystal's structure and ground state.", "Without spin–orbit coupling, a narrow gap in r²SCAN+rVV10 of a compound of Sb, Te, Hg or Tl can be too wide as well as too narrow.", "With spin–orbit coupling a gap in r²SCAN+rVV10 is usually too narrow, so it needn't be nearer the real one than the gap without."], "caution": "Some of these results are doubtful; see the notes after them.", "structure": {"cell": {"a": 6.161, "c": 12.129}, "sites": [["Au", "2a", 0, 0, 0], ["Zn", "4d", 0, 0.5, 0.25], ["Ga", "2b", 0, 0, 0.5], ["Te", "8i", 0.2562, 0.2562, 0.1274]], "relaxed_in": "r²SCAN+rVV10", "starting_structure": "a guess, made by putting other elements into a known structure and scaling its cell"}, "values": {"electronic_permittivity": 9.13, "refractive_index": 3.02, "principal_refractive_indices": [2.997, 3.034, 3.034], "birefringence": 0.037, "reflectance_below_the_gap": 0.253, "electronic_polarisability_Å3_per_formula_unit": 40.1, "electronic_permittivity_tensor": [[9.2, 0, 0], [0, 9.2, 0], [0, 0, 8.98]], "born_charges_e": [{"site": "Au", "mean": 1.28, "tensor": [[1.3, 0, 0], [0, 1.3, 0], [0, 0, 1.23]]}, {"site": "Zn", "mean": 2.08, "tensor": [[2.08, -0.08, 0], [0.08, 2.08, 0], [0, 0, 2.09]]}, {"site": "Ga", "mean": 2.6, "tensor": [[2.57, 0, 0], [0, 2.57, 0], [0, 0, 2.65]]}, {"site": "Te", "mean": -2.01, "tensor": [[-2.01, 0.06, 0.35], [0.06, -2.01, 0.35], [0.18, 0.18, -2.02]]}]}, "ground_state": {"method": "r²SCAN+rVV10", "program": "dft", "energy_above_hull_meV_per_atom": 32, "magnetic_order": "none"}, "notes_on_the_results": {"notes": ["Those differ slightly, which adds to the error of any difference between the runs, and can by itself fail a check.", "The field's first k-mesh was too coarse, so HSE06's response is from a finer one.", "Where the gap without exact exchange is narrow or closed, as it is here, HSE06's electronic permittivity can be far off."]}, "run_times": {"this_property": ["HSE06 single point (8 atoms, 32 k-points): 13 s on 16 vCPUs (AMD EPYC).", "HSE06 DFPT permittivity and Born charges with their ground state (8 atoms, 32 k-points): 14 min on 16 vCPUs (AMD EPYC).", "r²SCAN DFPT permittivity and Born charges with their ground state (8 atoms, 32 k-points): 2.4 min on 4 vCPUs (AMD EPYC).", "r²SCAN DFPT permittivity and Born charges with their ground state (8 atoms, 5×5×5 k-mesh, 7×7×7 k-mesh for the density and further k-points of its own for the field's response): 95 s on 16 vCPUs (AMD EPYC).", "HSE06 DFPT permittivity and Born charges with their ground state (8 atoms, 147 k-points, further k-points of its own for the field's response): 4.1 min on 32 vCPUs (AMD EPYC).", "Together these used 6.5 vCPU-hours."]}}